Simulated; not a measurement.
{"formula": "MnFeSiO4", "space_group": "Pnma", "property": "effective masses", "method": {"name": "r²SCAN+U without spin–orbit coupling or phonons, as the bare bands' conductivity masses, averaged over each edge's carriers at 300 K", "program": "The DFT code and BoltzTraP2 26.3.1"}, "notes": ["A carrier's mass is the harmonic mean over directions.", "The distance to the next band is the least at one k-point, among the states within 0.1 eV of the edge.", "The moments are held in their order, which a real crystal may have lost at 300 K. Another order, even of nearly the same energy, can halve or double a heavy mass.", "These masses can depend strongly on the U, and with the same U two codes differed by a quarter in one of our tests. Real carriers in such a crystal may hop as small polarons, which are left out.", "Coordinates of k are in the reciprocal axes of the conventional cell.", "The remaining notes are on the crystal's structure and ground state.", "In our tests on oxides, the gap in r²SCAN with a U missed measured ones by 0.5 eV on average, and was about as often too wide as too narrow.", "r²SCAN+U can choose the wrong magnetic order, or give one to a crystal that really has none."], "caution": "Some of these results are doubtful; see the notes after them.", "structure": {"cell": {"a": 10.438, "b": 6.2, "c": 4.881}, "sites": [["Mn", "4a", 0, 0, 0], ["Fe", "4c", 0.2184, 0.25, 0.4817], ["Si", "4c", 0.3998, 0.25, 0.9311], ["O", "4c", 0.0451, 0.25, 0.7062], ["O", "4c", 0.4048, 0.25, 0.2627], ["O", "8d", 0.1686, 0.5387, 0.2912]], "relaxed_in": "r²SCAN+U (U = 1.7 eV on Mn and 2.5 eV on Fe)", "starting_structure": "a calculated one from the Materials Project"}, "values": {"electron_mass_mₑ": 0.47, "electron_masses_by_direction_mₑ": {"along b": 0.46, "along c": 0.47, "along a": 0.48}, "electron_density_of_states_mass_mₑ": 0.46, "effective_density_of_conduction_states_at_300_K_per_cm3": 7.9e+18, "conduction_bottom_at": "Γ", "distance_to_the_next_conduction_band_of_its_spin_eV": 0.76, "hole_mass_mₑ": 13, "hole_masses_by_direction_mₑ": {"along b": 8.6, "along c": 11, "along a": 46}, "hole_density_of_states_mass_mₑ": 7.5, "effective_density_of_valence_states_at_300_K_per_cm3": 5.2e+20, "valence_top_at": "zone-boundary point k = (0, 0, 0.5)", "distance_to_the_next_valence_band_of_its_spin_eV": 0.03}, "ground_state": {"method": "r²SCAN+U", "program": "dft", "energy_above_hull_meV_per_atom": 8, "magnetic_order": "antiferromagnetic"}, "notes_on_the_results": {"on_the_method": {"known_error": "We have no test on magnets or on bands as narrow as its holes', whose masses depend strongly on the functional and the U, and whose real carriers often hop as small polarons."}}, "run_times": {"this_property": ["r²SCAN+U single point with band energies, 6 runs (28 atoms, 120 k-points, spin-polarised): from 21 s (bands at 5 k-points) to 81 s (bands at 320 k-points) on 16 vCPUs (AMD EPYC), summing to 5.2 min.", "BoltzTraP2, band interpolation and Boltzmann transport (28 atoms, 8 bands, 329 irreducible k-points): 21 s on 4 vCPUs (AMD EPYC).", "Together these used 85 vCPU-minutes."]}}